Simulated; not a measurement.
{"formula": "Y4Ru3Au", "space_group": "P4/mmm", "property": "Mössbauer parameters", "of": {"nucleus": "99Ru"}, "method": {"name": "r²SCAN", "program": "dft", "known_error": "In our tests its isomer shifts missed 11 measured ones by 0.06 mm/s on average, of a range of 1.9."}, "notes": ["The parameters are for atoms at rest. Velocities are for the γ ray of 89.4 keV. The coupling is eQVzz, for the excited level's tabulated quadrupole moment Q of +231 mb (Stone, IAEA, INDC(NDS)-0833, 2021). A site's number counts its element's sites in the structure's order.", "The isomer shift is against Ru metal, from the density at the nucleus by a straight line that is fitted to the measured shifts of 11 sites. Four of those are complex ions, which we calculated in salts of our own choice. We haven't compared this nucleus's calculated couplings with measured ones.", "Spin–orbit coupling is left out, which can move the gradients at and beside Au. In our tests it moved some heavy elements' by next to nothing, and Bi's in Bi₂Se₃ by over half."], "caution": "The crystal's structure or ground state is in some doubt; see the notes after the results.", "values": {"sites": {"Ru1": {"isomer_shift_mm_per_s": -0.19, "quadrupole_coupling_mm_per_s": -0.03, "Vzz_1e21_V_per_m2": -0.44, "asymmetry": 0, "Vzz_axis": "along c"}, "Ru2": {"isomer_shift_mm_per_s": -0.16, "quadrupole_coupling_mm_per_s": -0.45, "Vzz_1e21_V_per_m2": -5.84, "asymmetry": 0, "Vzz_axis": "along c"}, "Ru3": {"isomer_shift_mm_per_s": -0.11, "quadrupole_coupling_mm_per_s": 0.51, "Vzz_1e21_V_per_m2": 6.6, "asymmetry": 0, "Vzz_axis": "along c"}}, "mean_isomer_shift_mm_per_s": -0.15}, "structure": {"cell": {"a": 4.857, "c": 6.895}, "sites": [["Y", "4i", 0, 0.5, 0.2418], ["Ru", "1a", 0, 0, 0], ["Ru", "1b", 0, 0, 0.5], ["Ru", "1c", 0.5, 0.5, 0], ["Au", "1d", 0.5, 0.5, 0.5]], "relaxed_in": "r²SCAN", "starting_structure": "a calculated one from the Alexandria database"}, "ground_state": {"method": "r²SCAN", "program": "dft", "energy_above_hull_meV_per_atom": 19, "magnetic_order": "none"}, "notes_on_the_results": {"notes": ["By Löwdin's projections, Ru1's d orbitals hold 7.54 electrons, and dxy + dx²−y² − (dxz + dyz)/2 − dz² is −0.02, with z along the axis of Vzz; Ru2's d orbitals hold 7.62 electrons, and dxy + dx²−y² − (dxz + dyz)/2 − dz² is +0.01, with z along the axis of Vzz; Ru3's d orbitals hold 7.59 electrons, and dxy + dx²−y² − (dxz + dyz)/2 − dz² is −0.02, with z along the axis of Vzz. These counts move charge from anions to cations, so they compare only between sites with like neighbours, and to about 0.03 electron. A positive imbalance makes Vzz more positive, but uneven p orbitals, which aren't counted, often outweigh it.", "The remaining notes are on the crystal's structure and ground state.", "Another structure of this formula, one built by analogy with a form of Y₄AuZn₃, in space group P4/mmm too but with its atoms arranged differently, lies 14 meV per atom below the crystal."]}, "run_times": {"this_property": ["r²SCAN single point with electric field gradients (8 atoms, 2,304 k-points): 13 s on 16 vCPUs (Intel Xeon).", "r²SCAN single point with electric field gradients (8 atoms, 1,210 k-points): 40 s on 4 vCPUs (Intel Xeon).", "r²SCAN single point (8 atoms, 490 k-points): 14 s on 4 vCPUs (Intel Xeon).", "Together these used 7.1 vCPU-minutes."]}}